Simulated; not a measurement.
{"formula": "BaSn2S5", "space_group": "Pccn", "property": "effective masses", "method": {"name": "r²SCAN+rVV10 without spin–orbit coupling or phonons, as the bare bands' conductivity masses, averaged over each edge's carriers at 300 K", "program": "The DFT code and BoltzTraP2 26.3.1", "known_error": "In our tests against HSE06 with spin–orbit coupling, r²SCAN's mean masses were 8% off for the electrons of 12 semiconductors and 13% off for the holes of nine, which were mostly too light."}, "notes": ["A carrier's mass is the harmonic mean over directions.", "The distance to the next band is the least at one k-point, among the states within 0.1 eV of the edge.", "Coordinates of k are in the reciprocal axes of the conventional cell.", "The remaining notes are on the crystal's structure and ground state.", "The gap in r²SCAN+rVV10 is typically 20 to 30% too narrow, by our tests."], "values": {"electron_mass_mₑ": 0.48, "electron_masses_by_direction_mₑ": {"along b": 0.34, "along a": 0.4, "along c": 1.2}, "electron_density_of_states_mass_mₑ": 0.46, "effective_density_of_conduction_states_at_300_K_per_cm3": 7.8e+18, "conduction_bottom_at": "Γ", "distance_to_the_next_conduction_band_eV": 0.11, "hole_mass_mₑ": 2.5, "hole_masses_by_direction_mₑ": {"along a": 2.2, "along c": 2.6, "along b": 2.7}, "hole_density_of_states_mass_mₑ": 4.2, "effective_density_of_valence_states_at_300_K_per_cm3": 2.1e+20, "valence_top_at": "near k = (0, 0, 0.39)", "distance_to_the_next_valence_band_eV": 0.0}, "structure": {"cell": {"a": 6.673, "b": 10.693, "c": 11.352}, "sites": [["Ba", "4c", 0.25, 0.25, 0.1979], ["Sn", "8e", 0.2463, 0.5597, 0.4716], ["S", "4d", 0.25, 0.75, 0.3438], ["S", "8e", 0.0499, 0.5287, 0.6505], ["S", "8e", 0.0708, 0.1357, 0.4364]], "relaxed_in": "r²SCAN+rVV10", "starting_structure": "a measured one from the Crystallography Open Database"}, "ground_state": {"method": "r²SCAN+rVV10", "program": "dft", "energy_above_hull_meV_per_atom": 6, "magnetic_order": "none"}, "run_times": {"this_property": ["r²SCAN+rVV10 single point with band energies, 6 runs (32 atoms, 12 k-points): from 19 s (bands at 20 k-points) to 84 s (bands at 320 k-points) on 16 vCPUs (AMD EPYC), summing to 5.8 min.", "BoltzTraP2, band interpolation and Boltzmann transport (32 atoms, 14 bands, 620 irreducible k-points): 12 s on 4 vCPUs (AMD EPYC).", "Together these used 94 vCPU-minutes."]}}